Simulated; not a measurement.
{"formula": "Fe6GeB2", "space_group": "Immm", "property": "magnetic ground state among collinear orders", "method": {"name": "r²SCAN", "program": "dft", "known_error": "On metals of V to Ni other than oxides and halides in our tests, it told rightly whether a magnet has a net moment or is an antiferromagnet in 82 of 96, made strong magnets' net moments 14% too large on average, and gave moments to 13 of 22 that have no magnetic order. Its competing phases and elements may have used any of our builds. Put on one zero, their energies agreed within 0.13 meV per atom in nine of ten, but about one magnetic run in fifty ended in another state."}, "notes": ["The moments are spins alone, and a site's is that within a sphere whose radius is about 0.4 of its atom's shortest bond.", "A label such as Fe1 counts that element's sites, in the structure's order.", "Moments that are too large can reverse the polarisation's sign, as they do in iron.", "r²SCAN puts the magnetic metals Cr, Fe and Co too low in energy beside many of their compounds, so one that has been made can seem unstable, most of all where that element is among its competing phases.", "In our tests r²SCAN made most magnetic metals' net moments too large, a few by over half. A weak moment can be several times too large, and even a large one may not be real."], "caution": "Some of these results are doubtful; see the notes after them.", "structure": {"cell": {"a": 6.674, "b": 7.153, "c": 7.827}, "sites": [["Fe", "8l", 0, 0.2203, 0.2468], ["Fe", "8m", 0.3001, 0, 0.3198], ["Fe", "8n", 0.289, 0.1982, 0], ["Ge", "2a", 0, 0, 0], ["Ge", "2c", 0.5, 0.5, 0], ["B", "4g", 0, 0.3685, 0], ["B", "4j", 0.5, 0, 0.1124]], "relaxed_in": "r²SCAN", "starting_structure": "a calculated one from the Alexandria database"}, "values": {"magnetic_order": "ferromagnetic", "kind_of_order_is_decided_in_this_method": true, "net_moment_μB_per_formula_unit": 14.28, "magnetisation_T": 1.78, "site_moments_μB": {"Fe1": 2.64, "Fe2": 2.36, "Fe3": 2.4, "Ge1": -0.1, "Ge2": -0.08, "B1": -0.14, "B2": -0.11}, "spin_polarisation_at_fermi_level_percent": -42, "list_of_orders": [{"order": "parallel spins", "energy_meV_per_magnetic_atom": 0}, {"order": "spins opposed in half of the Fe1–Fe2 pairs at 2.46 Å, none of the Fe1–Fe3 pairs at 2.50 Å, half of the Fe1–Fe2 pairs at 2.61 Å and half of the Fe2–Fe3 pairs at 2.88 Å", "energy_meV_per_magnetic_atom": 109}, {"order": "spins opposed in none of the Fe1–Fe2 pairs at 2.46 Å, half of the Fe1–Fe3 pairs at 2.50 Å, none of the Fe1–Fe2 pairs at 2.61 Å and half of the Fe2–Fe3 pairs at 2.88 Å", "energy_meV_per_magnetic_atom": 111}, {"order": "spins opposed in all of the Fe1–Fe2 pairs at 2.46 Å, none of the Fe1–Fe3 pairs at 2.50 Å, none of the Fe1–Fe2 pairs at 2.61 Å and all of the Fe2–Fe3 pairs at 2.88 Å", "energy_meV_per_magnetic_atom": 143}]}, "ground_state": {"method": "r²SCAN", "program": "dft", "energy_above_hull_meV_per_atom": 90}, "notes_on_the_results": {"notes": ["By their coarse meshes of k-points, the list's energies can be several meV off.", "The polarisation is averaged over about 0.1 eV, and is negative since it favours the minority spin.", "This is the lowest state found from 28 collinear starts. The list's distances and energies, per Fe, are from rougher runs with fewer k-points, on the structure relaxed from parallel spins. With the two compared states relaxed and with the full k-points, the best other state lies 85 meV per Fe higher. The list leaves out further states, from +135 up."]}}